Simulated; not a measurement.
{"formula": "HfTiCoCu", "space_group": "F-43m", "property": "Bader charges", "method": {"name": "r²SCAN, with Bader's analysis of the density", "program": "our DFT code", "known_error": "In our tests on over 100 crystals, our DFT code's and VASP's mean charges of an element differed by 0.01 e in the median, and by about 0.3 e at most, in perchlorates, where our DFT code's match a calculation with all the electrons."}, "notes": ["A Bader charge is not an oxidation state: in a salt it's usually smaller, and in an alloy it also counts how the atoms share the space.", "Our own script averages the atoms' charges, and gives any maximum of the density on a bond between two like atoms of a non-metal or metalloid to those atoms.", "Electrons between the atoms, as in an electride, count as an atom's unless the density has a maximum there.", "The values leave out spin–orbit coupling.", "The remaining notes are on the crystal's structure and ground state.", "r²SCAN puts the magnetic metals Cr, Fe and Co too low in energy beside many of their compounds, so one that has been made can seem unstable, most of all where that element is among its competing phases.", "r²SCAN can give a metal moments that are too large, or that the real one lacks, and can choose the wrong order."], "structure": {"cell": {"a": 6.241}, "sites": [["Hf", "4a", 0, 0, 0], ["Ti", "4b", 0.5, 0.5, 0.5], ["Co", "4c", 0.25, 0.25, 0.25], ["Cu", "4d", 0.75, 0.75, 0.75]], "relaxed_in": "r²SCAN", "starting_structure": "a calculated one from the Alexandria database"}, "values": {"mean_charges_e": {"Hf": 1.36, "Ti": 1.25, "Co": -1.41, "Cu": -1.21}, "mean_basin_volumes_Å3": {"Hf": 14.3, "Ti": 11.0, "Co": 18.4, "Cu": 17.1}}, "ground_state": {"method": "r²SCAN", "program": "our DFT code", "energy_above_hull_meV_per_atom": 78, "magnetic_order": "ferrimagnetic"}, "run_times": {"this_property": ["Our DFT code, r²SCAN single point with Bader charges (4 atoms, 15×15×15 k-mesh, spin-polarised): 90 s on 4 vCPUs (Intel Xeon)."]}}